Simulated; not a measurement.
{"formula": "C14H15N3O3", "space_group": "P-1", "property": "electric field gradients and quadrupole couplings", "method": {"name": "r²SCAN+rVV10", "program": "dft", "known_error": "In our tests on 74 crystals, 83 quadrupole couplings of various elements lay typically 10% from the measured ones, and within 25% four times in five, though small ones can be far off."}, "notes": ["The gradients are for atoms at rest. Vzz is the tensor's principal value of largest size. A coupling is the size of eQVzz/h, for the isotope's tabulated quadrupole moment Q (Stone, IAEA, INDC(NDS)-0833, 2021). A site's number counts its element's sites in the structure's order.", "Our tests had no ²H, and no ¹⁴N in a molecule. Where water or a CH₃, NH₃ or NH₄ group turns, a measured coupling is an average, and can be far smaller.", "The remaining notes are on the crystal's structure and ground state.", "In a crystal of molecules, the gap in r²SCAN+rVV10 was typically 35 to 45% narrower than by G₀W₀ in our tests."], "caution": "Some of these results are doubtful; see the notes after them.", "values": {"sites": {"C1": {"Vzz_1e21_V_per_m2": 2.27, "asymmetry": 0.17}, "C2": {"Vzz_1e21_V_per_m2": 3.04, "asymmetry": 0.22}, "C3": {"Vzz_1e21_V_per_m2": 3.23, "asymmetry": 0.14}, "C4": {"Vzz_1e21_V_per_m2": 3.48, "asymmetry": 0.63}, "C5": {"Vzz_1e21_V_per_m2": 3.13, "asymmetry": 0.53}, "C6": {"Vzz_1e21_V_per_m2": 1.01, "asymmetry": 0.43}, "C7": {"Vzz_1e21_V_per_m2": 1.32, "asymmetry": 0.77}, "C8": {"Vzz_1e21_V_per_m2": 2.06, "asymmetry": 0.34}, "C9": {"Vzz_1e21_V_per_m2": 3.16, "asymmetry": 0.04}, "C10": {"Vzz_1e21_V_per_m2": 2.09, "asymmetry": 0.64}, "C11": {"Vzz_1e21_V_per_m2": 3.13, "asymmetry": 0.34}, "C12": {"Vzz_1e21_V_per_m2": -3.36, "asymmetry": 0.24}, "C13": {"Vzz_1e21_V_per_m2": 3.15, "asymmetry": 0.55}, "C14": {"Vzz_1e21_V_per_m2": 3.93, "asymmetry": 0.11}, "H1": {"Vzz_1e21_V_per_m2": 2.94, "asymmetry": 0.08, "isotope": "2H", "quadrupole_coupling_size_MHz": 0.203, "highest_NQR_line_MHz": 0.156}, "H2": {"Vzz_1e21_V_per_m2": 2.88, "asymmetry": 0.07, "isotope": "2H", "quadrupole_coupling_size_MHz": 0.199, "highest_NQR_line_MHz": 0.153}, "H3": {"Vzz_1e21_V_per_m2": 3.16, "asymmetry": 0.12, "isotope": "2H", "quadrupole_coupling_size_MHz": 0.218, "highest_NQR_line_MHz": 0.17}, "H4": {"Vzz_1e21_V_per_m2": 2.91, "asymmetry": 0.05, "isotope": "2H", "quadrupole_coupling_size_MHz": 0.201, "highest_NQR_line_MHz": 0.153}, "H5": {"Vzz_1e21_V_per_m2": 2.81, "asymmetry": 0.03, "isotope": "2H", "quadrupole_coupling_size_MHz": 0.194, "highest_NQR_line_MHz": 0.147}, "H6": {"Vzz_1e21_V_per_m2": 2.81, "asymmetry": 0.07, "isotope": "2H", "quadrupole_coupling_size_MHz": 0.194, "highest_NQR_line_MHz": 0.149}, "H7": {"Vzz_1e21_V_per_m2": 2.79, "asymmetry": 0.06, "isotope": "2H", "quadrupole_coupling_size_MHz": 0.193, "highest_NQR_line_MHz": 0.148}, "H8": {"Vzz_1e21_V_per_m2": 3.73, "asymmetry": 0.11, "isotope": "2H", "quadrupole_coupling_size_MHz": 0.258, "highest_NQR_line_MHz": 0.2}, "H9": {"Vzz_1e21_V_per_m2": 2.71, "asymmetry": 0.04, "isotope": "2H", "quadrupole_coupling_size_MHz": 0.187, "highest_NQR_line_MHz": 0.142}, "H10": {"Vzz_1e21_V_per_m2": 2.82, "asymmetry": 0.04, "isotope": "2H", "quadrupole_coupling_size_MHz": 0.195, "highest_NQR_line_MHz": 0.148}, "H11": {"Vzz_1e21_V_per_m2": 2.96, "asymmetry": 0.08, "isotope": "2H", "quadrupole_coupling_size_MHz": 0.204, "highest_NQR_line_MHz": 0.157}, "H12": {"Vzz_1e21_V_per_m2": 2.89, "asymmetry": 0.04, "isotope": "2H", "quadrupole_coupling_size_MHz": 0.199, "highest_NQR_line_MHz": 0.152}, "H13": {"Vzz_1e21_V_per_m2": 2.6, "asymmetry": 0.24, "isotope": "2H", "quadrupole_coupling_size_MHz": 0.18, "highest_NQR_line_MHz": 0.146}, "H14": {"Vzz_1e21_V_per_m2": 2.84, "asymmetry": 0.06, "isotope": "2H", "quadrupole_coupling_size_MHz": 0.196, "highest_NQR_line_MHz": 0.15}, "H15": {"Vzz_1e21_V_per_m2": 2.41, "asymmetry": 0.21, "isotope": "2H", "quadrupole_coupling_size_MHz": 0.166, "highest_NQR_line_MHz": 0.134}, "O1": {"Vzz_1e21_V_per_m2": -13.3, "asymmetry": 0.82, "isotope": "17O", "quadrupole_coupling_size_MHz": 8.26, "highest_NQR_line_MHz": 2.25}, "O2": {"Vzz_1e21_V_per_m2": -14.9, "asymmetry": 0.33, "isotope": "17O", "quadrupole_coupling_size_MHz": 9.25, "highest_NQR_line_MHz": 2.72}, "O3": {"Vzz_1e21_V_per_m2": 13.7, "asymmetry": 0.47, "isotope": "17O", "quadrupole_coupling_size_MHz": 8.46, "highest_NQR_line_MHz": 2.44}, "N1": {"Vzz_1e21_V_per_m2": -8.81, "asymmetry": 0.27, "Vzz_axis": "at 60° to its shortest bond (to C)", "isotope": "14N", "quadrupole_coupling_size_MHz": 4.36, "highest_NQR_line_MHz": 3.56}, "N2": {"Vzz_1e21_V_per_m2": -8.86, "asymmetry": 0.79, "Vzz_axis": "at 44° to its shortest bond (to C)", "isotope": "14N", "quadrupole_coupling_size_MHz": 4.38, "highest_NQR_line_MHz": 4.15}, "N3": {"Vzz_1e21_V_per_m2": -7.93, "asymmetry": 0.82, "Vzz_axis": "at 83° to the line to its nearest atom, an H", "isotope": "14N", "quadrupole_coupling_size_MHz": 3.92, "highest_NQR_line_MHz": 3.74}}}, "structure": {"cell": {"a": 8.645, "b": 8.735, "c": 8.847, "alpha": 80.19, "beta": 84.98, "gamma": 67.22}, "sites": [["C", "2i", 0.0501, 0.0935, 0.1988], ["C", "2i", 0.1123, 0.1144, 0.3293], ["C", "2i", 0.1385, 0.099, 0.0596], ["C", "2i", 0.1672, 0.5716, 0.0989], ["C", "2i", 0.1698, 0.6041, 0.3494], ["C", "2i", 0.2549, 0.1194, 0.6172], ["C", "2i", 0.2595, 0.1471, 0.3244], ["C", "2i", 0.2837, 0.1315, 0.0506], ["C", "2i", 0.3022, 0.6203, 0.0605], ["C", "2i", 0.3061, 0.6542, 0.3227], ["C", "2i", 0.3197, 0.172, 0.4636], ["C", "2i", 0.3432, 0.1607, 0.1802], ["C", "2i", 0.3634, 0.7026, 0.454], ["C", "2i", 0.3729, 0.6628, 0.1735], ["H", "2i", 0.0675, 0.9245, 0.7947], ["H", "2i", 0.0428, 0.1104, 0.4369], ["H", "2i", 0.1059, 0.4579, 0.7464], ["H", "2i", 0.0924, 0.0807, 0.9568], ["H", "2i", 0.1371, 0.2149, 0.6496], ["H", "2i", 0.1107, 0.5379, 0.0117], ["H", "2i", 0.1146, 0.5974, 0.4641], ["H", "2i", 0.2168, 0.5654, 0.6984], ["H", "2i", 0.2345, 0.004, 0.6161], ["H", "2i", 0.3454, 0.0954, 0.7051], ["H", "2i", 0.3521, 0.1391, 0.943], ["H", "2i", 0.3497, 0.6267, 0.9433], ["H", "2i", 0.4028, 0.3204, 0.6515], ["H", "2i", 0.4766, 0.7034, 0.1431], ["H", "2i", 0.4956, 0.2281, 0.2645], ["O", "2i", 0.2206, 0.4558, 0.7489], ["O", "2i", 0.2795, 0.7244, 0.5748], ["O", "2i", 0.4795, 0.2003, 0.1626], ["N", "2i", 0.1006, 0.5642, 0.241], ["N", "2i", 0.4338, 0.2364, 0.443], ["N", "2i", 0.4902, 0.2722, 0.5669]], "relaxed_in": "r²SCAN+rVV10", "starting_structure": "a measured one from the Crystallography Open Database"}, "ground_state": {"method": "r²SCAN+rVV10", "program": "dft", "energy_above_hull_meV_per_atom": 205, "magnetic_order": "none"}, "notes_on_the_results": {"notes": ["By Löwdin's projections, N1's p orbital along the axis of Vzz holds 1.58 electrons, and the two across it 1.16 each on average; N2's p orbital along the axis of Vzz holds 1.51 electrons, and the two across it 1.15 each on average; N3's p orbital along the axis of Vzz holds 1.57 electrons, and the two across it 1.19 each on average. These counts move charge from anions to cations, so they compare only between sites with like neighbours, and to about 0.03 electron. In our tests such counts followed large changes of a gradient, but not always those of about 10%.", "Where the asymmetry is near 1, Vzz's sign and axis say little.", "The remaining notes are on the crystal's structure and ground state.", "Its volume ends 9% smaller than in the measured structure from which it began. The calculation leaves out thermal and zero-point expansion."]}, "run_times": {"this_property": ["r²SCAN+rVV10 single point with electric field gradients (70 atoms, 80 k-points): 37 s on 16 vCPUs (AMD EPYC).", "r²SCAN+rVV10 single point (70 atoms, 80 k-points): 45 s on 16 vCPUs (AMD EPYC).", "Together these used 22 vCPU-minutes."]}}